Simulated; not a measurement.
{"formula": "Cr3Al", "space_group": "Pm-3n", "property": "Bader charges", "method": {"name": "r²SCAN, with Bader's analysis of the density", "program": "our DFT code", "known_error": "In our tests on over 100 crystals, our DFT code's and VASP's mean charges of an element differed by 0.01 e in the median, and by about 0.3 e at most, in perchlorates, where our DFT code's match a calculation with all the electrons."}, "notes": ["A Bader charge is not an oxidation state: in a salt it's usually smaller, and in an alloy it also counts how the atoms share the space.", "Our own script averages the atoms' charges, and gives any maximum of the density on a bond between two like atoms of a non-metal or metalloid to those atoms.", "Electrons between the atoms, as in an electride, count as an atom's unless the density has a maximum there.", "The remaining notes are on the crystal's structure and ground state.", "r²SCAN puts the magnetic metals Cr, Fe and Co too low in energy beside many of their compounds, so one that has been made can seem unstable, most of all where that element is among its competing phases.", "r²SCAN can give a metal moments that are too large, or that the real one lacks, and can choose the wrong order.", "r²SCAN's large moments on Cr made several metals' volumes over 5% too large in our tests."], "caution": "The crystal's structure or ground state is in some doubt; see the notes after the results.", "values": {"mean_charges_e": {"Cr": -0.05, "Al": 0.15}, "mean_basin_volumes_Å3": {"Cr": 14.8, "Al": 13.8}}, "structure": {"cell": {"a": 4.88}, "sites": [["Cr", "6c", 0.25, 0, 0.5], ["Al", "2a", 0, 0, 0]], "relaxed_in": "r²SCAN", "starting_structure": "a calculated one from the Alexandria database"}, "ground_state": {"method": "r²SCAN", "program": "our DFT code", "energy_above_hull_meV_per_atom": 141, "magnetic_order": "antiferromagnetic"}, "notes_on_the_results": {"notes": ["The remaining notes are on the crystal's structure and ground state.", "In its magnetic order, a distortion strains the crystal by up to 0.6% and shifts atoms by up to 0.09 Å, which is averaged out in the structure that is given."]}, "run_times": {"this_property": ["Our DFT code, r²SCAN single point with Bader charges (8 atoms, 686 k-points, spin-polarised): 1.7 min on 4 vCPUs (AMD EPYC)."]}}